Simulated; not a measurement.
{"formula": "SrGe2B2O8", "space_group": "Pnma", "property": "Bader charges", "method": {"name": "r²SCAN, with Bader's analysis of the density", "program": "our DFT code", "known_error": "In our tests on over 100 crystals, our DFT code's and VASP's mean charges of an element differed by 0.01 e in the median, and by about 0.3 e at most, in perchlorates, where our DFT code's match a calculation with all the electrons."}, "notes": ["Sites are numbered by element in the order of the structure's list, and are given only where an element's atoms differ by 0.05 e or more.", "A Bader charge is not an oxidation state: in a salt it's usually smaller, and in an alloy it also counts how the atoms share the space.", "Our own script averages the atoms' charges, and gives any maximum of the density on a bond between two like atoms of a non-metal or metalloid to those atoms.", "The remaining notes are on the crystal's structure and ground state.", "The gap in r²SCAN is typically 20 to 30% too narrow, by our tests."], "values": {"mean_charges_e": {"Sr": 1.7, "Ge": 2.52, "B": 2.45, "O": -1.45}, "charges_of_unlike_sites_e": {"O1": -1.63, "O2": -1.3, "O3": -1.46, "O4": -1.44, "O5": -1.44}, "mean_basin_volumes_Å3": {"Sr": 17.2, "Ge": 7.8, "B": 1.2, "O": 14.8}}, "structure": {"cell": {"a": 8.271, "b": 8.116, "c": 9.175}, "sites": [["Sr", "4c", 0.1117, 0.25, 0.0702], ["Ge", "8d", 0.052, 0.0528, 0.6898], ["B", "8d", 0.2408, 0.0859, 0.4183], ["O", "4c", 0.3075, 0.25, 0.4357], ["O", "4c", 0.4697, 0.25, 0.8288], ["O", "8d", 0.108, 0.0862, 0.3145], ["O", "8d", 0.1246, 0.0267, 0.8674], ["O", "8d", 0.1951, 0.0038, 0.558]], "relaxed_in": "r²SCAN", "starting_structure": "a measured one from the Crystallography Open Database"}, "ground_state": {"method": "r²SCAN", "program": "our DFT code", "energy_above_hull_meV_per_atom": 6, "magnetic_order": "none"}, "run_times": {"this_property": ["Our DFT code, r²SCAN single point with Bader charges (52 atoms, 72 k-points): 41 s on 16 vCPUs (AMD EPYC)."]}}